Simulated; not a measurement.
{"formula": "Ba(N3)2", "space_group": "P2_1/m", "property": "the electronic and static permittivities, Born charges and optical vibrations at Γ", "method": {"name": "the dielectric response, starting from the crystal as relaxed in PBEsol", "program": "our DFT code", "run_in": "PBEsol", "as_run": ["Our DFT code calculated the response to a field and the vibrations at Γ by perturbation theory in PBEsol, for the relaxed crystal."], "by_quantity": ["birefringence: PBEsol, of the electrons alone, at long wavelengths; in size", "refractive index: PBEsol, of the electrons alone, at long wavelengths"], "in_general": "Perturbation theory gives the electronic permittivity and, except in most magnets, the Born charges. Where it can't take the ground state's functional, another stands in. Harmonic vibrations give the ions' part. Against measurements, r²SCAN's electronic permittivity was typically 5% off (HSE06's 2%), at worst 31% high or 66% low, and the top frequency 3%. Across 120 crystals, r²SCAN's static permittivity was typically 4% off below 20, and 21% above. Our DFT code gives the electrons' response and force constants. A repeat uses VASP. Our own scripts take slopes where runs give only forces or Berry phases, impose symmetry and sum rules, find the modes, and apply Gonze and Lee's formulas."}, "notes": ["Our DFT code calculated the response to a field and the vibrations at Γ by perturbation theory in PBEsol, for the relaxed crystal."], "values": {"electronic_permittivity": 3.17, "static_permittivity": 7.4, "refractive_index": 1.781, "birefringence": 0.342, "lowest_optical_vibration_at_Γ_in_cm⁻¹": 45, "highest_vibration_at_Γ_without_the_longitudinal_shift_in_cm⁻¹": 2182, "highest_vibration_at_Γ_with_the_longitudinal_shift_in_cm⁻¹": 2221}, "structure": {"cell": {"a": 5.421, "b": 4.338, "c": 9.54, "beta": 99.3}, "sites": [["Ba", "2e", 0.1714, 0.25, 0.2168], ["N", "2e", 0.1369, 0.25, 0.9043], ["N", "2e", 0.3505, 0.25, 0.8916], ["N", "2e", 0.5626, 0.25, 0.8814], ["N", "2e", 0.7087, 0.25, 0.3328], ["N", "2e", 0.7433, 0.25, 0.4581], ["N", "2e", 0.7775, 0.25, 0.5835]], "relaxed_in": "PBEsol", "starting_structure": "a measured one from the Crystallography Open Database"}, "notes_on_the_results": {"notes": ["Electronic permittivity ε∞, with the ions held: 2.51 along b, and from 3.28 to 3.72 in the plane of a and c, with a mean of 3.17. Well below the gap and above the vibrations, the mean gives a refractive index of 1.781, and the birefringence is 0.342.", "Born charges in e, as means over directions, with their range over an element's sites: Ba +2.92, N −1.56 to +1.33.", "Static permittivity, with the ions free and the cell held: 5.66 along b, and from 7.79 to 8.73 in the plane of a and c, with a mean of 7.39. Of the 4.22 that the ions add to the mean, 1.30 comes from the vibration at 146 cm⁻¹ (kinetic energy 70% N and 30% Ba), 1.22 from that at 121 cm⁻¹ (67% N and 33% Ba) and 0.48 from that at 118 cm⁻¹ (82% N and 18% Ba). The lowest vibration that adds 0.1 or more is at 103 cm⁻¹ (95% N), and adds 0.17. The polar vibrations' mean frequency, weighted by what each adds and taken over inverse squares, is 137 cm⁻¹.", "Optical vibrations at Γ, without the longitudinal shift, run from 45 to 2182 cm⁻¹, and number 39. The lowest one's kinetic energy is 73% Ba and 27% N, and the highest one's 100% N. With the field that a long polar wave brings, the highest frequency in any direction is 2221 cm⁻¹."]}, "run_times": {"this_calculation": ["Our DFT code, PBEsol DFPT Γ-point phonons, permittivity and Born charges with their ground state (14 atoms, 48 k-points, 192-point k-mesh for the field's response in a reduced basis): 1.7 min on 16 vCPUs (Intel Xeon)."]}}